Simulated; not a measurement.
{"material": "amorphous SiO₂/largely crystalline HfO₂ with an oxide layer of 50% Be and 50% Ra", "family": "dipole layers between amorphous silica and largely crystalline hafnia", "design": {"dopant": "Ra", "codopant": "Be", "share": 50}, "added_cations_1e14_per_cm2": {"Be": 3.63, "Ra": 3.63}, "method": "Learned potentials made this structure. NEP89 quenched the two films, and PET-MAD relaxed them, and then, with every mass set to 25 u, melted the middle of the stack at 5000 K, held it at 3200 K for 4.5 ps, cooled it to 1400 K in 9 ps and then to 100 K, and relaxed it. r²SCAN at 500 eV (PAW, Γ point, dipole correction) then relaxed it for up to 12 steps, towards 0.12 eV/Å. Atoms tagged 0 stayed where the potentials put them, and those tagged 2 moved as one body. The undoped stacks' and crystalline oxides' values were calculated beforehand in the DFT code, with the same PAW files. A threshold shift is the vacuum step of a blank, which is the same stack with a layer of HfO₂, less this stack's.", "check_against_measurements": "This method missed its check: for six elements, differences between mean shifts were 0.32 V off, where 0.25 was allowed and predicting no change gives 0.44. That supports a large change's direction, and not its size. The other quantities are unchecked. No measured shift was compared for Be. No measured shift was compared for Ra.", "limits": "There is no silicon channel, gate metal or fixed charge, and the layer was put at the interface by hand. The potentials have no explicit long-range electrostatics. PET-MAD's energies favour large dipoles more than r²SCAN's do, so it probably exaggerates differences between layers. The slab's free faces can set its gap. The melt's height is fixed by an assumed volume for each oxide, which the added thickness mostly repeats.", "note": "This is one small glass. Its step scatters from glass to glass by 0.6 to 1.2 V, depending on the layer, so only the mean of many is a prediction. A state's shares are as the DFT code divides it among the atoms, and another division would give other shares.", "zero_of_the_shifts": "The blank only adds HfO₂ to HfO₂, which should shift nothing, yet its vacuum step lies 0.26 ± 0.05 V from that of the stack with no layer, for an unknown cause. So the zero of these shifts is unsure by about that much, and those from the blank were mostly more negative than the measured ones.", "threshold_shift_of_all_cells_V": {"mean": -0.628, "standard_error": 0.077, "cells": 128, "mean_from_the_stack_with_no_layer": -0.363}, "r2SCAN": {"vacuum_step_hafnia_less_silica_eV": -1.927, "slab_gap_eV": 3.712, "highest_filled_state_shares": {"Si": 0.05, "O": 0.95, "Hf": 0.0, "Ra": 0.01, "Be": 0.0}, "lowest_empty_state_shares": {"Si": 0.01, "O": 0.56, "Hf": 0.24, "Ra": 0.19, "Be": 0.01}, "threshold_shift_V": -0.215, "largest_force_left_eV_per_angstrom": 0.079, "dopants": {"Be": {"effective_coordination_number": 2.96, "oxygen_bond_angstrom": 1.557, "share_of_its_oxygens_on_Si": 1.0, "share_of_its_oxygens_on_Hf": 0.0}, "Ra": {"effective_coordination_number": 6.06, "oxygen_bond_angstrom": 2.826, "share_of_its_oxygens_on_Si": 0.7, "share_of_its_oxygens_on_Hf": 0.48}}, "Si_O_Si_bridges": 41, "oxygens_on_one_Si": 15, "O_O_bonds": 0}, "structure_from_the_learned_potentials": {"cell_angstrom": [10.5, 10.5, 29.0], "elements": "Si Si O O O Si O Si Si O O Si O O Si O O O O O O Si O O Si Si Si Si O O O Si O O O O Si O Si O O O O O Si O O O Si O O Si O Si O O Si O O O Si O Si O O O O O Si O Si O Hf O Hf O O O O O O O O O Hf Hf Hf Hf O O O O O O O Hf Hf Hf O O O O O Hf Hf O O O O Hf O Hf O O O Hf O Hf Hf O Hf O O Hf O O O O Hf Hf Hf O Hf O O O O O Hf O Hf O O O Ra O Be O O Be Be Ra O O O Ra O Be Ra O", "tags": "1101001110111000010010110100001001100010000000110111110001011111001110111111111111212121212221121122212222212222121221221212122121211121211112221111111111111111", "positions_angstrom": [[0.649, 3.635, 15.395], [5.696, 7.551, 9.656], [6.332, 1.3, 5.32], [3.542, 4.423, 10.714], [5.314, 8.679, 8.527], [4.929, 1.329, 6.174], [2.704, 0.466, 12.287], [7.694, 3.676, 10.604], [1.1, 2.484, 10.493], [9.841, 3.925, 7.047], [6.177, 4.032, 10.916], [0.588, 9.143, 15.383], [1.984, 6.111, 10.308], [1.359, 10.039, 5.566], [8.41, 9.022, 7.514], [3.289, 8.158, 5.747], [5.456, 6.79, 6.543], [8.527, 4.768, 11.533], [3.045, 9.826, 7.76], [9.927, 9.384, 7.085], [4.522, 6.554, 10.081], [8.284, 3.799, 7.509], [4.606, 2.161, 11.654], [0.793, 10.35, 14.335], [10.483, 0.13, 6.212], [10.387, 6.374, 13.91], [7.74, 1.018, 6.094], [6.879, 6.454, 7.238], [4.402, 2.863, 6.254], [0.426, 1.409, 7.082], [2.513, 1.843, 10.106], [3.821, 6.833, 6.526], [3.861, 0.31, 5.483], [8.739, 6.346, 13.594], [9.224, 1.281, 13.317], [8.003, 7.577, 6.909], [0.567, 2.962, 7.473], [3.082, 6.84, 8.004], [9.059, 6.229, 11.928], [7.867, 2.301, 7.081], [8.279, 9.181, 9.106], [9.19, 0.723, 5.341], [6.716, 6.516, 8.857], [3.444, 5.372, 5.899], [4.472, 10.071, 8.533], [1.948, 3.514, 6.899], [2.053, 9.026, 16.146], [4.265, 10.486, 10.087], [2.856, 9.693, 6.129], [0.384, 5.134, 14.76], [0.12, 1.387, 11.148], [3.385, 5.748, 9.287], [5.789, 8.24, 11.157], [9.139, 1.096, 11.714], [8.104, 3.951, 9.1], [0.556, 2.949, 9.091], [3.469, 4.04, 6.849], [0.173, 6.314, 12.273], [7.447, 10.14, 6.876], [4.19, 10.283, 17.903], [4.596, 7.981, 12.302], [8.08, 2.187, 11.13], [2.254, 4.945, 11.594], [1.144, 3.754, 11.494], [3.98, 4.497, 8.354], [5.157, 0.792, 7.707], [0.325, 8.481, 10.387], [8.825, 10.048, 11.404], [3.567, 1.091, 11.069], [7.414, 4.981, 6.813], [9.245, 8.81, 10.424], [8.54, 7.432, 11.037], [7.641, 6.616, 19.592], [9.676, 9.302, 16.169], [7.595, 1.294, 19.531], [4.027, 5.031, 17.824], [9.291, 0.074, 19.651], [0.875, 2.428, 14.355], [6.118, 5.365, 19.138], [5.891, 0.037, 19.87], [5.85, 7.819, 20.02], [2.081, 3.732, 16.174], [2.4, 9.533, 23.672], [7.601, 7.919, 18.05], [2.397, 2.849, 22.146], [2.376, 3.819, 18.308], [5.897, 8.098, 22.152], [9.447, 9.099, 18.226], [4.148, 6.694, 21.666], [5.835, 2.585, 19.876], [9.399, 9.529, 23.676], [7.647, 9.216, 21.859], [2.397, 1.473, 23.618], [9.421, 7.834, 19.992], [0.628, 7.765, 18.056], [4.15, 0.184, 23.243], [2.39, 9.088, 18.285], [9.605, 3.687, 18.266], [2.398, 6.723, 23.621], [0.648, 9.216, 21.856], [0.651, 6.695, 21.665], [9.412, 2.57, 20.001], [0.648, 3.966, 21.853], [5.898, 2.85, 22.146], [7.649, 0.182, 23.244], [2.396, 4.281, 23.672], [7.646, 6.696, 21.665], [4.206, 7.78, 17.971], [4.147, 1.445, 21.662], [7.648, 5.433, 23.245], [0.65, 1.444, 21.66], [9.398, 2.849, 22.146], [9.166, 5.335, 19.384], [5.899, 4.278, 23.675], [6.002, 3.543, 15.996], [4.148, 5.433, 23.247], [7.649, 1.445, 21.661], [5.869, 9.156, 18.431], [0.649, 5.432, 23.244], [9.398, 6.72, 23.619], [0.668, 1.096, 19.604], [4.148, 3.967, 21.858], [2.429, 7.8, 19.932], [9.398, 8.099, 22.15], [0.696, 10.264, 18.077], [4.151, 9.219, 21.855], [9.398, 1.469, 23.614], [2.441, 5.304, 19.77], [2.399, 8.099, 22.149], [4.132, 1.188, 19.548], [0.649, 0.184, 23.242], [2.458, 0.013, 19.799], [4.163, 6.404, 19.456], [2.456, 2.563, 20.005], [5.897, 9.527, 23.68], [4.038, 2.45, 17.918], [9.399, 4.279, 23.673], [0.693, 5.008, 18.027], [5.672, 3.702, 17.925], [7.692, 2.821, 18.06], [0.652, 6.43, 19.52], [5.899, 1.467, 23.613], [7.649, 3.967, 21.856], [5.895, 6.718, 23.621], [6.277, 4.725, 13.564], [9.717, 3.401, 16.187], [3.014, 9.527, 12.517], [2.925, 8.186, 11.686], [7.427, 10.48, 17.836], [1.624, 7.686, 10.787], [4.751, 3.482, 10.915], [3.265, 1.106, 15.138], [0.723, 2.447, 18.142], [0.511, 7.696, 14.552], [4.958, 6.74, 13.244], [7.978, 1.447, 15.649], [4.323, 9.258, 13.303], [0.198, 1.168, 13.836], [3.117, 6.443, 15.37], [2.587, 5.363, 13.067]]}, "structure_after_r2SCAN": {"cell_angstrom": [10.5, 10.5, 29.0], "elements": "Si Si O O O Si O Si Si O O Si O O Si O O O O O O Si O O Si Si Si Si O O O Si O O O O Si O Si O O O O O Si O O O Si O O Si O Si O O Si O O O Si O Si O O O O O Si O Si O Hf O Hf O O O O O O O O O Hf Hf Hf Hf O O O O O O O Hf Hf Hf O O O O O Hf Hf O O O O Hf O Hf O O O Hf O Hf Hf O Hf O O Hf O O O O Hf Hf Hf O Hf O O O O O Hf O Hf O O O Ra O Be O O Be Be Ra O O O Ra O Be Ra O", "tags": "1101001110111000010010110100001001100010000000110111110001011111001110111111111111212121212221121122212222212222121221221212122121211121211112221111111111111111", "positions_angstrom": [[0.61, 3.506, 15.243], [5.702, 7.548, 9.651], [6.332, 1.3, 5.32], [3.551, 4.42, 10.748], [5.314, 8.679, 8.527], [4.929, 1.329, 6.174], [2.732, 0.352, 12.266], [7.685, 3.639, 10.598], [1.102, 2.451, 10.483], [9.841, 3.925, 7.047], [6.188, 3.978, 11.0], [0.598, 9.01, 15.269], [1.976, 6.07, 10.236], [1.359, 10.039, 5.566], [8.41, 9.022, 7.514], [3.289, 8.158, 5.747], [5.456, 6.79, 6.543], [8.538, 4.716, 11.526], [3.045, 9.826, 7.76], [9.927, 9.384, 7.085], [4.52, 6.554, 10.061], [8.284, 3.799, 7.509], [4.564, 2.147, 11.761], [0.744, 10.297, 14.317], [10.483, 0.13, 6.212], [10.502, 6.28, 13.761], [7.74, 1.018, 6.094], [6.879, 6.454, 7.238], [4.402, 2.863, 6.254], [0.426, 1.409, 7.082], [2.528, 1.824, 10.126], [3.821, 6.833, 6.526], [3.861, 0.31, 5.483], [8.83, 6.361, 13.508], [9.188, 1.24, 13.276], [8.003, 7.577, 6.909], [0.567, 2.962, 7.473], [3.082, 6.84, 8.004], [9.075, 6.192, 11.848], [7.867, 2.301, 7.081], [8.279, 9.181, 9.106], [9.19, 0.723, 5.341], [6.716, 6.516, 8.857], [3.444, 5.372, 5.899], [4.472, 10.071, 8.533], [1.948, 3.514, 6.899], [2.038, 8.898, 16.063], [4.303, 10.504, 10.085], [2.856, 9.693, 6.129], [0.325, 5.029, 14.685], [0.134, 1.339, 11.127], [3.387, 5.742, 9.275], [5.816, 8.204, 11.156], [9.143, 1.055, 11.672], [8.104, 3.951, 9.1], [0.556, 2.949, 9.091], [3.469, 4.04, 6.849], [0.197, 6.239, 12.108], [7.447, 10.14, 6.876], [4.175, 10.008, 17.793], [4.613, 7.834, 12.264], [8.093, 2.126, 11.039], [2.215, 4.936, 11.552], [1.136, 3.722, 11.473], [3.98, 4.497, 8.354], [5.157, 0.792, 7.707], [0.339, 8.45, 10.333], [8.852, 9.995, 11.39], [3.579, 1.069, 11.092], [7.414, 4.981, 6.813], [9.262, 8.775, 10.393], [8.546, 7.384, 10.955], [7.596, 6.32, 19.449], [9.668, 9.061, 16.049], [7.563, 0.992, 19.387], [3.993, 4.751, 17.708], [9.24, -0.214, 19.531], [0.901, 2.372, 14.146], [6.074, 5.081, 19.008], [5.858, -0.25, 19.755], [5.806, 7.533, 19.893], [2.024, 3.566, 16.061], [2.354, 9.229, 23.535], [7.555, 7.601, 17.9], [2.352, 2.545, 22.01], [2.329, 3.555, 18.164], [5.852, 7.794, 22.015], [9.392, 8.817, 18.082], [4.102, 6.391, 21.529], [5.787, 2.298, 19.753], [9.354, 9.225, 23.54], [7.602, 8.913, 21.722], [2.352, 1.169, 23.482], [9.375, 7.543, 19.86], [0.588, 7.473, 17.912], [4.104, -0.12, 23.107], [2.356, 8.83, 18.157], [9.555, 3.384, 18.095], [2.353, 6.419, 23.485], [0.602, 8.912, 21.719], [0.605, 6.392, 21.528], [9.378, 2.282, 19.866], [0.602, 3.662, 21.717], [5.852, 2.546, 22.01], [7.604, -0.122, 23.108], [2.35, 3.978, 23.536], [7.601, 6.393, 21.529], [4.158, 7.498, 17.838], [4.101, 1.142, 21.526], [7.603, 5.129, 23.108], [0.605, 1.141, 21.524], [9.353, 2.545, 22.009], [9.082, 5.04, 19.199], [5.854, 3.974, 23.539], [5.951, 3.249, 15.89], [4.102, 5.129, 23.11], [7.604, 1.141, 21.525], [5.834, 8.875, 18.316], [0.603, 5.128, 23.107], [9.353, 6.416, 23.482], [0.62, 0.827, 19.471], [4.103, 3.663, 21.722], [2.377, 7.521, 19.805], [9.353, 7.795, 22.014], [0.638, 9.96, 18.009], [4.106, 8.915, 21.718], [9.353, 1.165, 23.478], [2.4, 5.032, 19.636], [2.354, 7.795, 22.012], [4.091, 0.907, 19.408], [0.604, -0.12, 23.106], [2.426, -0.258, 19.669], [4.121, 6.118, 19.308], [2.406, 2.284, 19.876], [5.852, 9.223, 23.544], [3.986, 2.17, 17.785], [9.353, 3.976, 23.537], [0.631, 4.711, 17.946], [5.623, 3.41, 17.807], [7.649, 2.481, 17.916], [0.599, 6.155, 19.375], [5.854, 1.163, 23.477], [7.603, 3.663, 21.72], [5.85, 6.414, 23.485], [6.558, 4.684, 13.692], [9.694, 3.173, 16.032], [3.079, 9.418, 12.461], [2.958, 8.111, 11.608], [7.409, 10.153, 17.728], [1.631, 7.645, 10.726], [4.746, 3.486, 11.044], [3.189, 1.053, 14.99], [0.682, 2.152, 17.993], [0.644, 7.606, 14.374], [4.991, 6.557, 13.144], [7.808, 1.09, 15.506], [4.334, 9.087, 13.306], [0.162, 1.102, 13.772], [3.166, 6.318, 15.275], [2.436, 5.438, 13.018]]}, "run_times": ["melt and quench of 2 cells with the learned potential PET-MAD, 64 runs (160 atoms): 2,158 to 6,108 s each on 4 vCPUs (AMD EPYC, Intel Xeon).", "r²SCAN relaxation, 128 runs (160 atoms): 242 to 1,417 s each on 16 vCPUs (AMD EPYC, Intel Xeon).", "HSE06 single point, 4 runs (160 atoms): 644 to 973 s each on 16 vCPUs (AMD EPYC, Intel Xeon)."]}